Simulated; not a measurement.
{"formula": "Fe2Co13", "space_group": "P-1", "property": "Bader charges", "method": {"name": "r²SCAN, with Bader's analysis of the density", "program": "our DFT code", "known_error": "In our tests on over 100 crystals, our DFT code's and VASP's mean charges of an element differed by 0.01 e in the median, and by about 0.3 e at most, in perchlorates, where our DFT code's match a calculation with all the electrons."}, "notes": ["Sites are numbered by element in the order of the structure's list, and are given only where an element's atoms differ by 0.05 e or more.", "A Bader charge is not an oxidation state: in a salt it's usually smaller, and in an alloy it also counts how the atoms share the space.", "Our own script averages the atoms' charges, and gives any maximum of the density on a bond between two like atoms of a non-metal or metalloid to those atoms.", "Electrons between the atoms, as in an electride, count as an atom's unless the density has a maximum there.", "The remaining notes are on the crystal's structure and ground state.", "r²SCAN puts the magnetic metals Cr, Fe and Co too low in energy beside many of their compounds, so one that has been made can seem unstable, most of all where that element is among its competing phases.", "r²SCAN can give a metal moments that are too large, or that the real one lacks, and can choose the wrong order."], "values": {"mean_charges_e": {"Fe": 0.26, "Co": -0.04}, "charges_of_unlike_sites_e": {"Co1": 0.0, "Co2": -0.06, "Co3": -0.04, "Co4": -0.01, "Co5": -0.07, "Co6": -0.04, "Co7": -0.03}, "mean_basin_volumes_Å3": {"Fe": 10.7, "Co": 11.0}}, "structure": {"cell": {"a": 4.302, "b": 5.57, "c": 7.488, "alpha": 102.77, "beta": 106.33, "gamma": 97.58}, "sites": [["Fe", "2i", 0.4003, 0.7958, 0.5344], ["Co", "1a", 0, 0, 0], ["Co", "2i", 0.0092, 0.0028, 0.6702], ["Co", "2i", 0.1895, 0.3967, 0.2624], ["Co", "2i", 0.2018, 0.401, 0.9335], ["Co", "2i", 0.2051, 0.4005, 0.6035], ["Co", "2i", 0.3947, 0.7973, 0.1952], ["Co", "2i", 0.4043, 0.8002, 0.8699]], "relaxed_in": "r²SCAN", "starting_structure": "a calculated one from the Alexandria database"}, "ground_state": {"method": "r²SCAN", "program": "our DFT code", "energy_above_hull_meV_per_atom": 54, "magnetic_order": "ferromagnetic"}, "run_times": {"this_property": ["Our DFT code, r²SCAN single point with Bader charges (15 atoms, 576 k-points, spin-polarised): 4.1 min on 16 vCPUs (AMD EPYC)."]}}